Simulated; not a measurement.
{"formula": "AlAs", "space_group": "F-43m", "property": "point defect", "of": {"defect": "interstitial Al"}, "method": {"name": "r²SCAN supercell at one k-point, searched from several starting structures in PBEsol, corrected for its size, and set against HSE06's band edges, with the energies of the states that are stable or nearly so from a larger supercell of 128 atoms", "program": "VASP 6.6.1, with our DFT code for the band edges and the permittivity, and pydefect 0.10.1 for the correction", "known_error": "This sort of defect wasn't checked systematically, but donors' levels deeper than 0.1 eV were 0.4 eV from measured ones on average, and anion vacancies' 0.6 eV; formation energies were 0.5 eV off for Schottky and Frenkel pairs, nearly all in halides, and a like calculation of neutral oxygen vacancies was 0.8 eV off; those tests had no larger supercell."}, "notes": ["The remaining notes are on the crystal's structure and ground state.", "The gap in r²SCAN is typically 20 to 30% too narrow, by our tests."], "caution": "Some of these results are doubtful; see the notes after them.", "structure": {"cell": {"a": 5.678}, "sites": [["Al", "4a", 0, 0, 0], ["As", "4c", 0.25, 0.25, 0.25]], "relaxed_in": "r²SCAN", "starting_structure": "a measured one from the Crystallography Open Database"}, "values": {"host_band_gap_eV": 2.09, "stable_charges": null, "transition_levels": [{"charges": "+3/+1", "above_valence_band_eV": 0.86, "below_conduction_band_eV": 1.23}, {"charges": "+1/0", "above_valence_band_eV": null, "below_conduction_band_eV": null}], "formation_energy_with_fermi_level_at_valence_band_top_eV": {"+3": 0.18, "+2": 1.06, "+1": 1.9, "0": null}, "formation_energy_with_fermi_level_in_mid_gap_eV": 2.94, "growth_for_these_energies": {"favours_the_defect": "most", "chemical_potentials_from_elements_at_0_K_eV": {"Al": 0.0}, "in_equilibrium_with": ["elemental Al"]}, "opposite_growth": {"chemical_potentials_from_elements_at_0_K_eV": {"Al": -1.25}, "in_equilibrium_with": ["elemental As"], "adds_to_formation_energy_eV": 1.25}, "capture_of_a_carrier": {"charge_before": 3, "captures": "electron", "zero_phonon_line_eV": 1.21, "relaxation_energy_eV": 0.12, "mean_phonon_energy_meV": 35, "huang_rhys_factor": null, "classical_barrier_to_nonradiative_capture_eV": null, "emission_peak_if_radiative_eV": 1.09, "emission_width_at_300_K_eV": 0.2}}, "ground_state": {"method": "r²SCAN", "program": "our DFT code", "energy_above_hull_meV_per_atom": 0, "magnetic_order": "none"}, "notes_on_the_results": {"notes": ["Charges from +3 to −1 were calculated, in a supercell of 54 atoms whose images lie 12.0 Å apart. There, at one mean-value k-point, away from Γ, VASP relaxed 13 defect structures with PBEsol, and then, with r²SCAN, the best at each charge that the defect held. A relaxation stops, often at its first step in the second functional, once it is predicted to gain under 4 meV more in the first or 8 meV in the second, and that gain is counted. One that runs out of steps may have up to 50 meV left. The size correction (after Kumagai and Oba) uses a static permittivity of 10.2.", "Aligned by the mean electrostatic potential, HSE06's valence-band top lies 0.24 eV below r²SCAN's, and its conduction-band bottom 0.05 eV above r²SCAN's, whose gap is 1.81 eV with the supercell's settings. Unless it is said below, a deep level stays put while those edges move, so its depth changes by that edge's shift.", "With r²SCAN, VASP also relaxed the states that are stable or nearly so in a larger supercell, of 128 atoms whose images lie 16.1 Å apart, and corrected them likewise. That changed their energies by −0.13 eV at +3, +0.06 eV at +2 and −0.03 eV at +1. The results include those changes, while the structures, the relaxation that follows a capture and the energy of any state that wasn't run there are the first cell's. Counting from the valence-band top, the first cell alone gave (+3/+2) at 0.69 eV; (+2/+1) at 0.93 eV; (+1/0) shallow, about 0.043 eV from the conduction-band bottom by a hydrogen-like model. Not all of that is settled.", "Not every state passed its checks in the larger supercell: at a charge of 0, a carrier that was held in the first cell didn't stay localised there. So that cell gives no settled energy at a charge of 0. Any figure for that charge is only rough, and takes its change from the nearest states that passed, as −0.03 eV at 0. That leaves the list of stable charges and the level (+1/0) unsettled.", "The level (+3/+1) takes more than one electron at once, but there the charge +2 lies 0.02 eV higher, so near that a negative U isn't shown. The level (+1/0) isn't settled, and came out shallow: a hydrogen-like model with a calculated band mass of 0.33 free-electron masses binds it by roughly 0.043 eV.", "At a charge of +3, it has 4 As at 2.45 Å. At a charge of +1, it has 4 Al at 2.61 Å and 6 As at 2.81 to 2.91 Å.", "At a charge of +3 the defect can capture an electron from the conduction-band bottom, which frees 1.21 eV. The atoms then move, and give 0.12 eV to phonons, so the emission peaks at 1.09 eV. Of that relaxation, 0.03 eV is the correction for the cell's size, mostly for the ions' polarisation beyond it. The motion and its forces are only those within the cell. By the forces that set off that motion, the phonons' mean energy is 35 meV. That makes the band 0.15 eV wide at half its height in the cold, and 0.20 eV at 300 K. The classical barrier to capture and the Huang–Rhys factor are too sensitive to the small forces that were left on the initial structure to be given. Any error in HSE06's gap passes into these energies. This capture is at the level (+3/+2), 0.88 eV above the valence-band top and 1.21 eV below the conduction-band bottom. That isn't among the levels above, since the state at a charge of +2 seems to miss being stable by 0.02 eV (which isn't settled) where it comes nearest. In that state, with one unpaired electron and 36% of the atoms' spin on one Al, it has 4 As at 2.49 Å and 6 Al at 2.92 to 2.97 Å. Stiff modes rule the phonons' mean energy, so a Huang–Rhys factor made from it would be a lower bound. In our tests in GaN, this method's emission peaks were 0.15 to 0.9 eV too low.", "These numbers aren't settled, and are only for information. The charges that came out stable are +3, +1 and 0. With the Fermi level at the valence-band top, the formation energy came out at 3.95 eV at a charge of 0. Counted from the valence-band top, the runs put the level (+1/0) at 2.05 eV.", "With the Fermi level at the valence-band top, the formation energy is 6.80 eV at a charge of −1. By these runs that charge is never stable, and in a larger cell the defect may not keep it.", "The size correction reaches 2.0 eV in the first supercell, so the energy at a charge of +3 is less sure. Each charge's spin was chosen in PBEsol, at a k-point that splits degenerate levels, so a higher one may be the true one. Only the nearest neighbours are listed, so longer bonds may be left out."]}, "run_times": {"this_property": ["Our DFT code, r²SCAN single point (2 atoms, 6×6×6 k-mesh): 4 s on 4 vCPUs (AMD EPYC).", "Our DFT code, HSE06 single point with band energies (2 atoms, 6×6×6 k-mesh, bands at 1 k-point): 5 s on 16 vCPUs (AMD EPYC).", "Our DFT code, r²SCAN single point with band energies (2 atoms, 7×7×7 k-mesh, bands at 4 k-points): 5 s on 4 vCPUs (AMD EPYC).", "Our DFT code, r²SCAN DFPT Γ-point phonons, permittivity and Born charges with their ground state (2 atoms, 7×7×7 k-mesh, 7×7×7 k-mesh for the density and further k-points of its own for the field's response): 6 s on 4 vCPUs (AMD EPYC).", "pydefect, finite-size charge corrections, 21 runs: 2 to 3 s each on 4 vCPUs, summing to 47 s.", "Its runs, timed or not, include those on the perfect crystal, and any on an element, but not those behind its hull of competing phases."]}}